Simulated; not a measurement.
{"formula": "CaFeSi2O6", "space_group": "C2/c", "property": "the elastic constants, and the bulk, shear and Young's moduli", "method": {"name": "small strains, starting from the crystal as relaxed in PBE+D3", "program": "our DFT code", "run_in": "PBE+D3", "as_run": ["Our DFT code strained the relaxed crystal, in PBE+D3."], "in_general": "The cell is strained slightly along each independent direction, its atoms are relaxed, and the elastic constants are read from the stresses, in the ground state's own method and magnetic order. The moduli are Hill's means for a dense polycrystal at 0 K. They say how a perfect crystal gives at first, and nothing of when it yields or breaks. Our DFT code, VASP or ABINIT gives the forces and stresses, and our own scripts fit the constants to them. Outside our DFT code they also relax the atoms, and they correct VASP's stress for its cutoff."}, "notes": ["Our DFT code strained the relaxed crystal, in PBE+D3."], "values": {"bulk_modulus_in_GPa": 118, "shear_modulus_in_GPa": 58, "Young's_modulus_in_GPa": 149}, "structure": {"cell": {"a": 9.964, "b": 8.888, "c": 5.199, "beta": 103.67}, "sites": [["Ca", "4e", 0, 0.1965, 0.25], ["Fe", "4e", 0, 0.5811, 0.25], ["Si", "8f", 0.2105, 0.0966, 0.7672], ["O", "8f", 0.1227, 0.4046, 0.1552], ["O", "8f", 0.1341, 0.252, 0.6707], ["O", "8f", 0.1483, 0.0238, 0.0136]], "relaxed_in": "PBE+D3", "starting_structure": "a measured one from the Crystallography Open Database"}, "notes_on_the_results": {"notes": ["Elastic constants in GPa (atoms relaxed under strains of about 1%, x along a and y in the plane of a and b): C₁₁ = 227, C₁₂ = 91.0, C₁₃ = 68.4, C₂₂ = 170, C₂₃ = 67.6, C₃₃ = 238, C₄₄ = 48.6, C₅₅ = 48.6, C₆₆ = 64.4, C₁₅ = 15.3, C₂₅ = 7.9, C₃₅ = 19.3, C₄₆ = −6.6.", "A polycrystal, by Hill's mean: bulk modulus 118 GPa, shear modulus 57.6 GPa, Young's modulus 149 GPa, Poisson's ratio 0.29."]}, "run_times": {"this_calculation": ["Our DFT code, PBE+D3 relaxation in a fixed cell for the elastic constants, 9 runs (40 atoms, 225 k-points, spin-polarised): from 91 s (3 steps) to 15 min (8 steps) on 16 vCPUs, summing to 69 min.", "Our DFT code, PBE+D3 single point for the elastic constants (40 atoms, 225 k-points, spin-polarised): 55 s on 16 vCPUs (AMD EPYC).", "Together these used 19 vCPU-hours."]}}